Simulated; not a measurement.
{"formula": "V6Cr3Mn", "space_group": "P2_1/m", "property": "Bader charges", "method": {"name": "r²SCAN, with Bader's analysis of the density", "program": "our DFT code", "known_error": "In our tests on over 100 crystals, our DFT code's and VASP's mean charges of an element differed by 0.01 e in the median, and by about 0.3 e at most, in perchlorates, where our DFT code's match a calculation with all the electrons."}, "notes": ["Sites are numbered by element in the order of the structure's list, and are given only where an element's atoms differ by 0.05 e or more.", "A Bader charge is not an oxidation state: in a salt it's usually smaller, and in an alloy it also counts how the atoms share the space.", "Our own script averages the atoms' charges, and gives any maximum of the density on a bond between two like atoms of a non-metal or metalloid to those atoms.", "Electrons between the atoms, as in an electride, count as an atom's unless the density has a maximum there.", "The remaining notes are on the crystal's structure and ground state.", "r²SCAN puts the magnetic metals Cr, Fe and Co too low in energy beside many of their compounds, so one that has been made can seem unstable, most of all where that element is among its competing phases.", "r²SCAN can give a metal moments that are too large, or that the real one lacks, and can choose the wrong order."], "caution": "The crystal's structure or ground state is in some doubt; see the notes after the results.", "structure": {"cell": {"a": 7.349, "b": 4.105, "c": 8.839, "beta": 107.66}, "sites": [["V", "2e", 0.0475, 0.25, 0.398], ["V", "2e", 0.248, 0.25, 1.0003], ["V", "2e", 0.3477, 0.25, 0.2993], ["V", "2e", 0.4491, 0.25, 0.601], ["V", "2e", 0.6518, 0.25, 0.1982], ["V", "2e", 0.8558, 0.25, 0.8029], ["Cr", "2e", 0.1518, 0.25, 0.701], ["Cr", "2e", 0.7512, 0.25, 0.4984], ["Cr", "2e", 0.9481, 0.25, 0.1012], ["Mn", "2e", 0.5488, 0.25, 0.902]], "relaxed_in": "r²SCAN", "starting_structure": "a calculated one from the Alexandria database"}, "values": {"mean_charges_e": {"V": 0.37, "Cr": -0.47, "Mn": -0.8}, "charges_of_unlike_sites_e": {"V1": 0.42, "V2": 0.47, "V3": 0.14, "V4": 0.32, "V5": 0.49, "V6": 0.37, "Cr1": -0.39, "Cr2": -0.52, "Cr3": -0.5}, "mean_basin_volumes_Å3": {"V": 11.7, "Cr": 13.9, "Mn": 14.8}}, "ground_state": {"method": "r²SCAN", "program": "our DFT code", "energy_above_hull_meV_per_atom": 23, "magnetic_order": "antiferromagnetic"}, "notes_on_the_results": {"notes": ["The remaining notes are on the crystal's structure and ground state.", "Against the structure on which the magnetic orders were first compared, the lowest one's relaxation strains the crystal by up to 2.0% and shifts atoms by up to 0.06 Å."]}, "run_times": {"this_property": ["Our DFT code, r²SCAN single point with Bader charges (40 atoms, 160 k-points, spin-polarised): 7.3 min on 16 vCPUs (Intel Xeon)."]}}